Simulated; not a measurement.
{"fragment": "SiO", "formula": "SiO", "face": "tetragonal WSi₂(112)", "about": "Part of a network of reactions for the thermal atomic layer deposition of WSi2 on itself. The slab was cut from the crystal at rev-vdW-DF2's lattice (a = 3.226, c = 7.858 Å), and is 8.4 Å thick, with its lowest 57% of atoms held and Si outermost. In rev-vdW-DF2 it had the lowest surface energy of 19 endings of 9 low-index faces that aren't polar, each in its smallest cell, at chemical potentials midway between those of the film's equilibria with its two neighbouring solids. In rev-vdW-DF2's tests of this slab with Cl, CO and an adatom, a finer k-mesh than the energies' moved an energy of adsorption by up to 0.005 eV (0.3%), a wider cell (where the site was the same) by 0.04 eV (2.4%), and more held layers by 0.09 eV (5.5%), where the percentages are of those energies' mean size. Its outer atoms shift off their symmetric places, in patterns that lie within 0.02 eV a cell of one another. The film is taken to be this form of the crystal, though it may grow in another, or be amorphous.", "method": "Plane-wave PAW DFT. rev-vdW-DF2 made the structures and vibrations, from starts that learned potentials proposed, and r²SCAN+rVV10, optB88-vdW and RPBE are single points on those structures. optB88-vdW is close kin to rev-vdW-DF2, so their agreement shows little, and RPBE has no dispersion, so it binds large fragments too weakly. A star marks what is adsorbed. Each fragment is alone in its cell on a clean face, where a film that grows is crowded and rough. Energies are electronic, with no zero-point energy unless they say so. The slab is W24Si60, with its lowest 48 atoms held, in a cell of 1.24 nm² by 22.5 Å, with a dipole correction. Its k-mesh is 2×2 shifted for structures and 3×3 for energies, which are extrapolated from a Gaussian smearing of 0.2 eV. Each energy had a search for lower electronic states. rev-vdW-DF2's also tested for a magnet, and the other methods have spin only where it found one. Free molecules and solids were relaxed in rev-vdW-DF2 too, in cells and meshes of their own, and each method has one cutoff for them and the slab. Atoms count as bonded within 1.22 times the sum of their covalent radii plus 0.1 Å, and hollows of different stacking aren't told apart. Wavenumbers are with the slab held still, so by the reduced mass the stretch of a bond to one of its atoms is too low, by up to about half where that atom is much the lighter.", "search": "The learned potential PET-MAD relaxed 40 starts, which were made by docking it at random sites. It then tried 16 changes to the lowest. Another learned potential relaxed 48 more starts. DFT relaxed 5 of the proposed structures.", "known_errors": ["Against 9 binding energies of H, O and small molecules on Ru, Rh and Ir, derived from measurements, the mean absolute error was 0.33 eV (29% of the mean size) in rev-vdW-DF2, 0.49 (43%) in r²SCAN+rVV10, 0.33 (29%) in optB88-vdW and 0.29 (25%) in RPBE. In rev-vdW-DF2, all of them were too strong. RPBE's error is mostly that of NH₃ and two alkanes, which it binds too weakly or not at all. In rev-vdW-DF2, 7 differences between them of over 0.2 eV (0.61 on average) were 25% off, and 100% had the right sign. So rev-vdW-DF2 missed our pass mark (0.2 eV and 25%, with differences under 50% off and 85% right in sign). Trends between faces are barely tested. No measured case had a halogen, a precursor or a large ligand, or was on Mo or a compound.", "No measured case had B, Si, P, a bare cluster or a C–C scission, and the error in an energy of formation grows with each atom.", "A random 75 early fragments were searched again, about three times as hard and from another seed. In rev-vdW-DF2 that found a state over 0.1 eV lower (3% of a mean formation energy) in 6 of them, by at most 0.8 eV. The larger ones among them had had about 50 to 65 starts on PET-MAD, where later ones have 112."], "adsorption_energy_eV": {"reaction": "SiO(g) → SiO*", "rev-vdW-DF2": -2.45, "r²SCAN+rVV10": -2.81, "optB88-vdW": -2.32, "RPBE": -1.97, "range": "0.84 eV, 35% of their mean size (0.49 eV without RPBE)", "signs": "agree"}, "formation_energy_eV": {"reaction": "H2O(g) + SiH4(g) → SiO* + 3 H2(g)", "rev-vdW-DF2": -1.14, "r²SCAN+rVV10": -1.06, "optB88-vdW": -1.09, "RPBE": -0.62, "range": "0.52 eV, 53% of their mean size (0.08 eV without RPBE)", "signs": "agree"}, "desorption": {"about": "Whole, by detailed balance with an ideal gas, assuming that every collision sticks with no barrier, on 15 sites a nm². It may react sooner. The adsorbate's atoms vibrate harmonically on a rigid slab, with imaginary modes and those under 50 cm⁻¹ raised to that, which understates the entropy of what is loosely bound.", "°C": [200, 300, 400], "rev-vdW-DF2_zero_point_change_on_adsorbing_eV": 0.04, "free_energy_of_adsorption_at_10_Pa_eV": {"rev-vdW-DF2": [-1.23, -0.98, -0.74], "r²SCAN+rVV10": [-1.59, -1.35, -1.1], "optB88-vdW": [-1.1, -0.86, -0.61], "RPBE": [-0.75, -0.51, -0.26]}, "log10_rate_constant_per_s": {"rev-vdW-DF2": [-9.0, -4.6, -1.5], "r²SCAN+rVV10": [-12.9, -7.8, -4.3], "optB88-vdW": [-7.6, -3.5, -0.6], "RPBE": [-3.9, -0.4, 2.0], "range": [9.0, 7.4, 6.3], "range_without_RPBE": [5.3, 4.3, 3.7]}}, "in_rev-vdW-DF2": {"bonded": "O to 1 Si; Si to 4 Si and 1 W", "bonds_to_the_slab_Å": {"O1–Si(s)": [1.67], "Si2–Si(s)": [2.62, 2.67, 2.7, 2.74], "Si2–W(s)": [3.13]}, "own_bonds_Å": {"O1–Si2": 1.74}, "bader_charge_e": -0.84, "bader_charges_e": {"O1": -1.63, "Si2": 0.79}, "work_function_eV": {"clean": 4.63, "with_it": 4.79}, "d_band_centre_of_the_bonded_atoms_when_clean_eV": -0.31, "largest_move_of_a_slab_atom_Å": 0.63, "wavenumbers_cm-1": "137 143 185 241 576 627", "poses_and_their_eV_above_it_on_the_structures_mesh": [["O to 1 Si; Si to 4 Si and 1 W", 0.0], ["O to 1 Si; Si to 4 Si and 1 W", 0.02], ["O to 1 Si; Si to 2 Si and 1 W", 0.04], ["O to 1 Si; Si to 3 Si and 1 W", 0.07], ["O to 1 Si; Si to 4 Si and 1 W", 0.38]], "structure_Å": "O1 0.00 0.00 1.51; Si2 1.53 -0.64 0.97; Si(s) -0.73 0.29 0.04; Si(s) 1.92 -0.92 -1.72; W(s) 1.13 1.54 -1.24; Si(s) 0.29 -2.50 -0.49; Si(s) 3.48 0.63 -0.39"}, "run_times": ["a search for a fragment's poses with the learned potential PET-MAD (86 atoms): 179 s on 16 vCPUs (AMD EPYC).", "relaxations with a learned potential, and not DFT (86 atoms): 7 s on one shared H100.", "rev-vdW-DF2 relaxation of a slab, 6 runs (84 to 86 atoms): 26 to 114 s each on 16 vCPUs (AMD EPYC).", "rev-vdW-DF2 single point on a slab, with a search for lower electronic states, 4 runs (84 to 86 atoms): 18 to 315 s each on 16 vCPUs (AMD EPYC).", "r²SCAN+rVV10 single point on a slab, with a search for lower electronic states, 2 runs (84 to 86 atoms): 68 to 128 s each on 16 vCPUs (AMD EPYC).", "optB88-vdW single point on a slab, with a search for lower electronic states, 2 runs (84 to 86 atoms): 23 to 46 s each on 16 vCPUs (AMD EPYC).", "RPBE single point on a slab, with a search for lower electronic states, 2 runs (84 to 86 atoms): 18 to 43 s each on 16 vCPUs (AMD EPYC).", "rev-vdW-DF2 force constants of an adsorbate by finite differences in the DFT code (86 atoms): 168 s on 16 vCPUs (AMD EPYC)."]}